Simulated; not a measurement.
{"formula": "TiZrS", "space_group": "Pnnm", "property": "random alloy", "of": {"alloy": "(Ti1-xZrx)2S", "x": 0.5}, "method": {"name": "r²SCAN on a special quasirandom cell of 36 atoms, at 0 K and without the entropy of mixing", "program": "The DFT code, and icet 4.0 for the arrangement", "known_error": "We have no test on such alloys, and in our tests on eight alloys of two metals, the mixing energy missed the measured or fitted one by 17 meV per atom on average, and by 48 in Cu–Au."}, "notes": ["Neither end member was found to have moments, and the cell was calculated without spin.", "Ti is spread evenly over 6 kinds of site, though real atoms may prefer one."], "values": {"mixing_energy_meV_per_atom": 44.4, "interaction_parameter_eV_per_shared_site": 0.267, "formation_energy_eV_per_atom": -1.185, "density_g_per_cm3": 5.66, "volume_Å3_per_atom": 16.72, "volume_above_vegards_law_percent": 1.1}, "structure": {"cell": {"a": 11.912, "b": 14.735, "c": 3.431}, "sites": [[{"Ti": 0.5, "Zr": 0.5}, "4g", 0.0317, 0.1102, 0], [{"Ti": 0.5, "Zr": 0.5}, "4g", 0.0873, 0.5808, 0], [{"Ti": 0.5, "Zr": 0.5}, "4g", 0.3034, 0.7059, 0], [{"Ti": 0.5, "Zr": 0.5}, "4g", 0.345, 0.4767, 0], [{"Ti": 0.5, "Zr": 0.5}, "4g", 0.3768, 0.92, 0], [{"Ti": 0.5, "Zr": 0.5}, "4g", 0.4197, 0.2487, 0], ["S", "4g", 0.0726, 0.2922, 0], ["S", "4g", 0.1828, 0.8491, 0], ["S", "4g", 0.2537, 0.083, 0]], "relaxed_in": "r²SCAN", "starting_structure": "one between the relaxed Ti2S and Zr2S, both begun in the structure of Ti2S, which is a measured one from the Crystallography Open Database"}, "ground_state": {"method": "r²SCAN", "program": "dft", "energy_above_hull_meV_per_atom": 84}, "notes_on_the_results": {"notes": ["Among measured and predicted phases the hull is of ZrTi2S (Cmcm) and ZrS (P-6m2), and lies 40 meV per atom below the end members in this structure, from which the mixing energy is taken.", "The mixing energy takes the end members on the cell's own k-points, and would be 44.5 meV per atom with them on their usual meshes. In our tests on small cells of metals, the k-points left errors of up to 4 meV per atom in the mixing energy.", "The structure is the supercell's average, in Ti2S's symmetry, and the atoms lie up to 0.21 Å from its sites. A learned potential took the relaxation's first steps, and DFT finished it.", "The formation energy is relative to ω-Zr (lower in r²SCAN than its usual form), ω-Ti (lower in r²SCAN than its usual form) and orthorhombic S₈."]}, "run_times": {"this_property": ["The learned potential PET-MAD, first guess at the structure, which DFT may not use, 2 runs (36 atoms): 10 to 19 s each on 4 vCPUs (AMD EPYC).", "r²SCAN single point (36 atoms, 16 k-points, spin-polarised): 71 s on 4 vCPUs (AMD EPYC).", "r²SCAN single point, 16 runs: from 12 s (36 atoms, 72 k-points, light settings) to 2.9 min (72 atoms, 40 k-points, spin-polarised, light settings) on 16 vCPUs, summing to 9.8 min.", "r²SCAN relaxation (36 atoms, 84 k-points, 5 steps): 34 s on 16 vCPUs (AMD EPYC).", "r²SCAN single point with band energies (36 atoms, 108 k-points, bands at 100 k-points): 50 s on 16 vCPUs (AMD EPYC).", "r²SCAN single point, 22 runs: from 12 s (36 atoms, 60 k-points, light settings) to 3.2 min (72 atoms, 45 k-points, spin-polarised, light settings) on 16 vCPUs (Intel Xeon), summing to 21 min.", "r²SCAN relaxation, 3 runs (36 atoms): from 27 s (24 k-points, 6 steps) to 3.5 min (88 k-points, 6 steps) on 16 vCPUs (Intel Xeon), summing to 4.9 min.", "r²SCAN single point with band energies (36 atoms, 84 k-points, bands at 97 k-points): 94 s on 16 vCPUs (Intel Xeon).", "The learned potential PET-MAD, relaxations of the shaken end members, with the choice of their supercell, 2 runs: 47 s (36 atoms) and 66 s (108 atoms) on 4 vCPUs (AMD EPYC).", "HSE06 single point with band energies, 2 runs (36 atoms, bands at 9 k-points): 1.9 min (32 k-points) and 2.4 min (24 k-points) on 32 vCPUs (Intel Xeon).", "icet and the learned potential PET-MAD, search for a special quasirandom structure, and its relaxation to start DFT from (36 atoms): 69 s on 4 vCPUs (AMD EPYC).", "Together these used 13 vCPU-hours.", "Its runs, timed or not, include those on its pure end members."]}}